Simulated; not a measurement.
{"formula": "Sc2MnCo3", "space_group": "P6_3/mmc", "property": "magnetic moments under pressure", "method": {"name": "r²SCAN, from cells of slightly less and more volume with the shape and atoms relaxed, at 0 K", "program": "dft", "known_error": "In our tests of r²SCAN on three strongly magnetic metals, the net moment's fall with pressure was within 12% of the measured one in two of them, but three times too small in YFe₂, and in 29 crystals whose d ln m/d ln V was 1 or more, another meta-GGA found no magnetic order in half, and typically differed by a factor of two in the rest."}, "notes": ["The remaining notes are on the crystal's structure and ground state.", "r²SCAN puts the magnetic metals Cr, Fe and Co too low in energy beside many of their compounds, so one that has been made can seem unstable, most of all where that element is among its competing phases.", "r²SCAN can give a metal moments that are too large, or that the real one lacks, and can choose the wrong order."], "caution": "The crystal's structure or ground state is in some doubt; see the notes after the results.", "values": {"log_moment_slope_with_log_volume": 1.08, "hydrostatic_bulk_modulus_GPa": 119}, "structure": {"cell": {"a": 4.933, "c": 8.185}, "sites": [["Sc", "4f", "1/3", "2/3", 0.0639], ["Mn", "2a", 0, 0, 0], ["Co", "6h", 0.8298, 0.6596, 0.25]], "relaxed_in": "r²SCAN", "starting_structure": "a calculated one from the Open Quantum Materials Database"}, "ground_state": {"method": "r²SCAN", "program": "dft", "energy_above_hull_meV_per_atom": 29, "magnetic_order": "ferromagnetic"}, "notes_on_the_results": {"notes": ["With 2% less and more volume (steps of 0.02 in ln V), and the shape and atoms relaxed, in the same magnetic order, the pressure changes by +2.47 and −2.29 GPa, which is a bulk modulus of 119 GPa. Each 1% of volume changes a by 0.28% and c by 0.43%.", "The integral of the spin density's size, which is 1.76 μB per atom, changes by −2.21% when squeezed and by +2.10% when stretched, so d ln m/d ln V is 1.08. The net moment changes by −0.120 and +0.107 μB per formula unit.", "The remaining notes are on the crystal's structure and ground state.", "The crystal lies 29 meV per atom above another structure of this formula, one from our own calculations in space group C2/c."]}, "run_times": {"this_property": ["r²SCAN relaxation in a fixed cell, 5 runs (12 atoms, 600 k-points, spin-polarised): from 19 s (1 step) to 34 s (3 steps) on 16 vCPUs (AMD EPYC), summing to 2.1 min."]}}